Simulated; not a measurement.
{"formula": "NaAg2OsCl8", "space_group": "P2/m", "property": "magnetic ground state among collinear orders", "method": {"name": "r²SCAN+rVV10", "program": "dft", "known_error": "On oxides and halides that come out as metals without a U in our tests, it told rightly whether a magnet has a net moment or is an antiferromagnet in 25 of 44, and gave moments to 32 of 38 that have no magnetic order. Its competing phases and elements may have used any of our builds. Put on one zero, their energies agreed within 0.13 meV per atom in nine of ten, but about one magnetic run in fifty ended in another state."}, "notes": ["The moments are spins alone, and a site's is that within a sphere whose radius is about 0.4 of its atom's shortest bond. That holds only a third to three quarters of a 4d or 5d ion's spin.", "A label such as Cl1 counts that element's sites, in the structure's order.", "The values with spin–orbit coupling rest on a further run, with no atom moved and the spins started along c. All the others leave it out.", "Without a U, r²SCAN+rVV10 can turn an insulating oxide or halide with moments into a metal.", "The magnetic orders were compared without spin–orbit coupling, which is strong on Os, and can change which is lowest.", "r²SCAN+rVV10 can give a metal moments that are too large, or that the real one lacks, and can choose the wrong order."], "caution": "Some of these results are doubtful; see the notes after them.", "structure": {"cell": {"a": 5.972, "b": 7.746, "c": 6.654, "beta": 113.02}, "sites": [["Na", "1a", 0, 0, 0], ["Ag", "2k", 0, 0.2315, 0.5], ["Os", "1b", 0, 0.5, 0], ["Cl", "2m", 0.263, 0, 0.7509], ["Cl", "2n", 0.2068, 0.5, 0.7681], ["Cl", "4o", 0.2604, 0.2905, 0.2185]], "relaxed_in": "r²SCAN+rVV10", "starting_structure": "a calculated one from the Alexandria database"}, "values": {"magnetic_order": "antiferromagnetic", "kind_of_order_is_decided_in_this_method": true, "net_moment_μB_per_formula_unit": 0.0, "site_moments_μB": {"Os": [1.3, -1.3], "Cl1": [0.06, -0.06], "Cl2": [0.05, -0.05], "Cl3": [0.07, -0.07]}, "with_spin_orbit": {"sizes_of_spin_moments_μB": {"Os": 1.22}}, "without_it_on_the_same_k_points": {"sizes_of_spin_moments_μB": {"Os": 1.3}}, "list_of_orders": [{"order": "the ground state's order (spins opposed in none of the Os–Os pairs at 5.98 Å, all at 6.64 Å and none at 7.75 Å)", "energy_meV_per_magnetic_atom": -21}, {"order": "spins opposed in all of the Os–Os pairs at 5.98 Å, all at 6.64 Å and none at 7.75 Å", "energy_meV_per_magnetic_atom": -14.2}, {"order": "spins opposed in all of the Os–Os pairs at 5.98 Å, all at 6.64 Å and all at 7.75 Å", "energy_meV_per_magnetic_atom": -13.5}, {"order": "spins opposed in all of the Os–Os pairs at 5.98 Å, none at 6.64 Å and none at 7.75 Å", "energy_meV_per_magnetic_atom": -11.5}, {"order": "parallel spins", "energy_meV_per_magnetic_atom": 0}]}, "ground_state": {"method": "r²SCAN+rVV10", "program": "dft", "energy_above_hull_meV_per_atom": 40}, "notes_on_the_results": {"notes": ["By their coarse meshes of k-points, the list's energies can be several meV off.", "Spins are parallel out to 5.97 Å, and opposed in all of the Os–Os pairs at 6.65 Å and in all at 6.99 Å. The spins form alternating (001) layers, 6.1 Å apart.", "This is the lowest state found from 23 collinear starts. The list's distances and energies, per Os, are from rougher runs with fewer k-points, on the structure relaxed from parallel spins. With the two compared states relaxed and with the full k-points, this state lies 19.0 meV per Os below parallel spins. The list leaves out further states, from −9.8 up.", "Spin–orbit coupling takes the ground state's density of states at the Fermi level from 0.20 to 0.24 per eV per atom."]}}